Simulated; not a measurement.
{"material": "amorphous Sb₂₉Se₇₁", "family": "selector and phase-change alloys", "design": {"base": "Se", "second": "Sb", "second_percent": 29, "third": null, "third_percent": 0, "fourth": null, "fourth_percent": 0}, "nominal_atomic_percent": {"Sb": 29.0, "Se": 71.0}, "method": "One cell of this glass. A learned potential (a NEP) made a melt of about 100 atoms at 1400 K. The DFT code then cooled it on r²SCAN+rVV10's own forces, from 1200 to 300 K at 14 K/ps under 0.3 GPa, at Γ, with large-core PAW datasets, a cutoff of 300 eV, a smearing of 0.15 eV, steps of 10 fs and a loose convergence of the electrons. It then relaxed the atoms and the volume at 0 K, with its usual datasets. One cell's values scatter about the glass's. The load was chosen to bring six trial glasses near their measured densities when a learned potential cooled them. So fast a quench leaves more disorder than a real glass has, and the composition may really crystallise or unmix. The DFT code calculated the cells in r²SCAN+rVV10 at Γ, without spin. A cell counts as relaxed if no force is over 0.15 eV/Å. A learned potential proposes how the ions follow a strain or a field, and directions in which it slides are pinned. That can leave one cell's modulus a fifth too high. The moduli are Voigt's averages, an upper bound. Neighbours are counted within 0.4 Å of the sum of their covalent radii but not across four-membered rings, and their means are over the atoms. The mean bond length averages each kind of bond's median. The formation energy is from the elements' crystals, in the same build and at the same cutoff but on their own k-meshes, with no correction. The electrons' responses are plain r²SCAN's. ε∞ and the Born charges are by perturbation theory, on a shifted 2×2×2 mesh. The spectrum is the DFT code's, of independent electrons on a 2×2×2 mesh, with the empty bands raised by HSE06's shift. Tauc's line is fitted where α is 100,000 to 400,000 per cm. The index is at 1550 nm, from that spectrum alone. The index leaves out the defects' absorption, below the Tauc gap or under 0.25 eV in r²SCAN. From that cut up to the foot of the range of Tauc's fit, or to 0.2 eV above the cut if that is higher, ε₂ is capped by a curve of Tauc's form, (1 − cut/E)², which is scaled to meet the spectrum there, so that ε₂ falls to zero with no step. That shape is a choice. The cut, and the share of ε₂ that the cap keeps, are the whole glass's. A nearly gapless cell's index can be a fifth from the others'. In plain r²SCAN this cell's gap is 1.24 eV at Γ, but 1.18 eV on the spectrum's mesh, so a gap at Γ overstates its band gap.", "check_against_measurements": "None of these values has been checked against measurements.", "atoms_in_the_cell": {"Sb": 28, "Se": 69}, "density_g_per_cm3": 4.946, "youngs_modulus_gpa": null, "mean_coordination": 2.289, "mean_bond_length_angstrom": 2.567, "formation_energy_ev_per_atom": -0.108, "static_dielectric_constant": 21.503, "refractive_index": 3.095, "tauc_gap_ev": 1.441, "bulk_modulus_gpa": null, "shear_modulus_gpa": null, "electronic_dielectric_constant": 9.744, "hse06_gap_between_levels_at_gamma_ev": 1.643, "failures": [], "structure_relaxed_by_dft": {"cubic_cell_side_angstrom": 14.381, "positions_angstrom": {"Sb": [[9.006, 7.17, 3.866], [11.897, 7.034, 10.053], [8.791, 0.995, 3.125], [0.987, 10.148, 6.115], [8.455, 13.427, 7.393], [4.915, 11.706, 13.177], [8.879, 1.61, 11.489], [7.974, 10.363, 9.718], [11.4, 9.673, 0.723], [6.147, 2.593, 6.172], [4.833, 2.372, 13.478], [11.044, 4.253, 5.844], [1.13, 9.266, 9.953], [8.42, 6.654, 11.852], [13.053, 3.075, 10.121], [1.303, 3.539, 7.125], [13.431, 12.836, 1.517], [11.653, 10.589, 8.771], [1.587, 13.774, 11.1], [4.064, 8.074, 6.324], [5.761, 5.036, 9.347], [6.204, 10.411, 4.322], [13.278, 0.933, 4.762], [3.928, 8.782, 0.94], [2.786, 6.223, 12.51], [5.291, 0.275, 9.916], [3.338, 1.897, 3.41], [10.879, 3.828, 14.176]], "Se": [[6.433, 5.939, 1.159], [1.119, 6.698, 5.693], [6.66, 3.672, 1.907], [14.253, 4.421, 13.702], [9.917, 1.138, 5.379], [8.928, 9.89, 1.587], [0.271, 1.318, 8.079], [4.863, 11.111, 1.412], [5.058, 12.514, 5.293], [13.844, 7.892, 11.522], [10.23, 8.471, 11.531], [10.728, 2.896, 2.409], [0.13, 12.396, 7.133], [3.568, 1.929, 11.267], [2.524, 6.804, 9.803], [6.942, 14.328, 11.965], [1.156, 3.099, 0.882], [2.404, 5.925, 3.806], [3.674, 0.288, 0.232], [12.243, 11.971, 6.617], [7.966, 6.476, 9.265], [8.666, 4.88, 4.984], [5.138, 4.914, 6.819], [11.883, 7.177, 1.516], [6.557, 8.704, 6.343], [12.694, 1.609, 2.296], [9.174, 11.346, 5.839], [3.112, 10.202, 7.608], [3.754, 9.533, 4.096], [4.927, 0.201, 2.226], [3.446, 12.144, 10.597], [13.608, 4.799, 8.268], [2.164, 0.006, 8.656], [9.918, 3.8, 8.133], [9.614, 6.478, 1.368], [13.38, 6.899, 4.425], [12.698, 10.644, 2.74], [13.888, 12.107, 10.139], [1.176, 6.633, 1.929], [11.157, 1.883, 8.693], [9.228, 12.119, 0.884], [6.475, 7.131, 3.198], [7.403, 10.588, 12.513], [12.104, 1.705, 13.156], [6.562, 8.34, 12.618], [5.113, 3.873, 3.666], [12.796, 11.762, 12.243], [3.228, 4.091, 0.477], [14.344, 10.432, 13.399], [1.389, 8.963, 1.624], [6.45, 12.081, 8.503], [9.859, 12.162, 9.949], [8.47, 3.168, 13.616], [3.739, 1.452, 5.957], [11.36, 4.802, 11.288], [6.937, 1.954, 8.71], [9.592, 9.573, 7.329], [5.203, 5.452, 12.401], [6.907, 13.975, 5.258], [10.137, 13.208, 2.821], [1.207, 4.201, 11.811], [0.285, 3.157, 4.774], [0.589, 13.761, 3.401], [10.446, 0.066, 12.858], [11.691, 6.852, 6.026], [3.459, 9.618, 12.838], [1.234, 12.0, 0.275], [4.738, 7.5, 9.347], [14.082, 8.66, 7.876]]}}, "notes_on_the_results": {"why_null": "Values of youngs_modulus_gpa, bulk_modulus_gpa and shear_modulus_gpa that aren't known to be sound are left out."}, "run_times": ["melt and quench on a learned NEP in LAMMPS, and an anneal on PET-MAD-S 1.6, of which only 4 hot melts are used here, 6 runs (97 to 103 atoms): 684 to 1,301 s each on 4 vCPUs (AMD EPYC, Intel Xeon).", "r²SCAN+rVV10 dynamics in the DFT code, for one of a quench's four stages, 16 runs (97 to 103 atoms): 2,446 to 9,288 s each on 16 vCPUs (AMD EPYC, Intel Xeon).", "r²SCAN+rVV10 relaxation, 4 runs (97 to 103 atoms): 114 to 489 s each on 8 vCPUs (Intel Xeon).", "r²SCAN+rVV10 elastic constants in the DFT code, with the ions' moves proposed by the learned potential PET-MAD-S 1.6, 4 runs (97 to 103 atoms): 211 to 526 s each on 16 vCPUs (AMD EPYC, Intel Xeon).", "r²SCAN optical spectrum and HSE06 levels in the DFT code, 4 runs (97 to 103 atoms): 168 to 490 s each on 16 vCPUs (Intel Xeon).", "r²SCAN response to a field in the DFT code, 4 runs (97 to 103 atoms): 324 to 826 s each on 16 vCPUs (AMD EPYC, Intel Xeon).", "r²SCAN+rVV10 force constants in the DFT code, along moves proposed by the learned potential PET-MAD-S 1.6, 4 runs (97 to 103 atoms): 162 to 596 s each on 16 vCPUs (AMD EPYC, Intel Xeon)."]}